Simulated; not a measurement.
{"formula": "GaAs", "crystal": "GaAs", "space_group": "F-43m", "property": "how much a point defect lowers the lattice thermal conductivity", "of": {"defect": "Zr on Ga's site", "site": "4a (0, 0, 0)", "charge": 1, "unpaired_electrons": 0, "guest's_distance_from_that_site_in_r²SCAN_Å": 0.0, "masses_amu": {"Zr": 91.2, "Ga": 69.7}, "1e20_per_cm3_as_percent_of_the_atoms": 0.23}, "series": ["Defects on Ga's site in GaAs, at a charge of +1, as scatterers of heat", "Zr on Ga's site in GaAs, at each charge, as a scatterer of heat", "Zr on Ga's site in different crystals, at a charge of +1, as a scatterer of heat"], "method": {"programs": "VASP 6.6.1 for the forces, phono3py 4.13 for three-phonon scattering and the Boltzmann equation, FourPhonon 1.3 for four-phonon scattering, and our own scripts for the sum over the three lowest branches, isotope scattering (by Tamura's formula), relaxations, force constants and T-matrix", "steps": ["The defect's spin and starting structure were taken from a separate search of ours in VASP, among several structures. By that search's energies in r²SCAN, set against HSE06's band edges, this is its stable charge for Fermi levels from 0 to 1.06 eV above the valence-band top, in a gap of 1.36 eV.", "It was relaxed in r²SCAN in supercells of 64 and 216 sites, and from r²SCAN's structure in HSE06 and in PBEsol in 64, each at that method's own lattice constants, in a uniform background charge. Since one k-point can distort a defect in the small supercell, r²SCAN relaxed it there with 4 symmetric ones, and the force that one alone then leaves was taken out of the other two methods' relaxations. Its distances and stretching constants are given for the large supercell in r²SCAN, and for the small one in the other two.", "In each of those, force constants were calculated for the guest and its first neighbours, and for any far-moved or spin-bearing atoms and their neighbours, by moves of ±0.02 Å, with symmetry used for equivalent atoms. In r²SCAN's small supercell that was done for the nearest 17 atoms, out to about the second neighbours, and every method takes the outer ones' part from there. HSE06 and PBEsol take the change from the small supercell to the large one from r²SCAN. Further out, to about 11 Å, the change in the force constants comes from the defect's strain and the pure crystal's third-order constants.", "Each phonon's rate of scattering is the T-matrix's, which holds to all orders for one defect in an endless crystal (after Mingo and others, 2010). It's averaged over the defect's orientations, multiplied by the concentration, and added to the phonon's other rates. A rate that is given for a frequency is a weighted mean over the phonons within about 12% of it, each scaled to it as the fourth power (or within about 20% and as the square, for the pure crystal's). So near a sharp resonance it can be far from the rate at that very frequency. Mass and bonds interfere, so their separate parts don't add up to the whole. A resonance here is a frequency at which one scattering channel's phase shift rises through an odd multiple of π/2, where that channel scatters as strongly as it can. It may be sharp or very broad, and is counted only if the shift goes on by at least 0.1π before it falls back. The shifts are found with the crystal's spectrum smoothed over about 0.2% of its highest frequency, so a resonance that needs a sharper feature of that spectrum, such as a flat band's edge, isn't counted. In 200 tests on coarser grids of frequencies and wavevectors, 96% gave the same result within 3%. In the others the lowest resonance moved by up to 60%, or was found on only one grid.", "The pure crystal was relaxed in each method, at 0 K and with no thermal expansion. HSE06's was relaxed in r²SCAN with the hybrid's change in the forces and stress added, as found in a supercell of 64 atoms.", "Its harmonic force constants come from moving each atom by ±0.02 Å, in r²SCAN in a supercell of 216 atoms. HSE06's and PBEsol's are those, plus the method's own difference from r²SCAN in 64 atoms. Each supercell has one k-point, away from Γ, and a cutoff of 420 eV. The host's Ga has its d shell in the PAW core. The dipoles' long-range part has VASP's Born charges in PBEsol, and the electronic permittivity in r²SCAN from our DFT code. It's multiplied by 1.01 in HSE06 and 0.88 in PBEsol, as fitted to their distant force constants.", "Its third- and fourth-order constants were fitted to the forces in small, randomly shaken supercells, in r²SCAN and in PBEsol. HSE06 has no fit of its own. It takes r²SCAN's, with the third order multiplied by 1.03, the ratio of the two methods' cubic forces in one shaken supercell.", "The conductivity is the lattice's alone, with three-phonon, four-phonon and natural isotope scattering, and is a mean over directions unless one is named. Relaxation times were summed over a mesh of 29,791 wavevectors, except in the three lowest branches, which our own script summed over 6,000 distinct ones that crowd towards Γ. There the three- and four-phonon rates are interpolated, with the three-phonon ones near Γ calculated on meshes two and four times as fine. For longer waves than were calculated, both are taken to fall as the square of the frequency. What the full solution of the Boltzmann equation adds to the relaxation times' result was taken from a mesh of 9,261 wavevectors, and the tunnelling between branches was added."], "known_error": "This method missed our pass mark against measurements at 300 K. For 11 impurities that give few free carriers, r²SCAN's added thermal resistivity is typically off by a factor of 1.6, either way, where the mark was 1.5. The worst three are off by 2.5 to 3, and the conductivity itself typically by 22%. Of 21 pairs of their samples that differ clearly, 15 are in the right order. A twelfth impurity gave no result. It's much worse for dopants that give free carriers. For five in Si, 3C-SiC and GaN, the measured added resistivity is typically four times r²SCAN's, and can be far more, probably because the carriers' own scattering is left out. So these values aren't those of a crystal with that many free carriers. The change in the force constants is cut off beyond the nearest atoms, in every method alike. Against r²SCAN's own forces for a frozen sound wave, on ten dopants, that put the bonds' part of the scattering off by about 10% in the middle of the acoustic band, and by a typical factor of 1.5 (2.7 at worst) at the lowest frequencies tested, either way. Against published calculations of 12 defects, r²SCAN's added resistivity is within 40% for nine. For three shallow dopants it's about two to four times smaller than theirs, which we haven't explained."}, "results": {"r²SCAN": {"mean_conductivity_at_300_K_without_free_carriers_W_per_m_K": {"pure": 43.2, "1e17 per cm³": 43.1, "1e18 per cm³": 42.6, "1e19 per cm³": 38.6, "1e20 per cm³": 24.8, "1e21 per cm³": 10.6}, "defects_per_cm3_that_lower_it_by": {"a tenth": 9.3e+18, "half": 1.6e+20}, "with_1e20_defects_per_cm3": {"fall_at_300_K_percent": 43, "added_thermal_resistivity_at_300_K_m_K_per_kW": 17, "conductivity_at_300_K_with_part_of_the_scattering_W_per_m_K": {"the change of mass alone": 41.2, "the change of the bonds alone": 25.4}, "other_conductivities_W_per_m_K": {"at 200 K": {"pure": 70.5, "with_defects": 34.3}, "at 400 K": {"pure": 30.7, "with_defects": 19.6}, "at 600 K": {"pure": 19.0, "with_defects": 13.7}, "with boundaries that limit free paths to 20 nm, at 300 K": {"pure": 7.19, "with_defects": 5.51}, "with boundaries that limit free paths to 100 nm, at 300 K": {"pure": 16.6, "with_defects": 10.5}, "with boundaries that limit free paths to 1000 nm, at 300 K": {"pure": 31.2, "with_defects": 17.1}}, "below_which_half_of_the_heat_is_carried_by_relaxation_times_at_300_K": {"frequency_THz": {"pure": 1.8}, "free_path_nm": {"pure": 190}}, "mean_scattering_rates_of_phonons_at_300_K_per_ns": {"0.5 THz": {"by_the_defects": 0.089, "by_their_mass_alone": 0.0011, "by_their_bonds_alone": 0.088, "in_the_pure_crystal": 2.2}, "1 THz": {"by_the_defects": 1.9, "by_their_mass_alone": 0.022, "by_their_bonds_alone": 1.9, "in_the_pure_crystal": 4.8}, "1.5 THz": {"by_the_defects": 19, "by_their_mass_alone": 0.2, "by_their_bonds_alone": 17, "in_the_pure_crystal": 9.0}, "2 THz": {"by_the_defects": 110, "by_their_mass_alone": 2.0, "by_their_bonds_alone": 90, "in_the_pure_crystal": 30}, "3 THz": {"by_the_defects": 43, "by_their_mass_alone": 3.0, "by_their_bonds_alone": 40, "in_the_pure_crystal": 49}, "4 THz": {"by_the_defects": 6.5, "by_their_mass_alone": 0.55, "by_their_bonds_alone": 5.2, "in_the_pure_crystal": 85}}}, "lowest_resonance": "none up to 4.7 THz, below which over 90% of the pure crystal's heat is carried", "the_guest's_neighbours": [{"to": "4 As", "distance_Å": 2.59, "stretching_constant_eV_per_Å2": 8.3}], "Ga's_neighbours_in_the_pure_crystal": [{"to": "4 As", "distance_Å": 2.46, "stretching_constant_eV_per_Å2": 5.9}], "principal_stiffnesses_against_moving_that_atom_alone_eV_per_Å2": {"Zr": [13.0, 13.0, 13.0], "Ga in the pure crystal": [9.6, 9.6, 9.6]}}, "HSE06": {"mean_conductivity_at_300_K_without_free_carriers_W_per_m_K": {"pure": 46.9, "1e17 per cm³": 46.8, "1e18 per cm³": 46.2, "1e19 per cm³": 41.4, "1e20 per cm³": 26.2, "1e21 per cm³": 11.1}, "defects_per_cm3_that_lower_it_by": {"a tenth": 8.1e+18, "half": 1.4e+20}, "with_1e20_defects_per_cm3": {"fall_at_300_K_percent": 44, "added_thermal_resistivity_at_300_K_m_K_per_kW": 17, "conductivity_at_300_K_with_part_of_the_scattering_W_per_m_K": {"the change of mass alone": 44.7, "the change of the bonds alone": 26.8}, "other_conductivities_W_per_m_K": {"at 200 K": {"pure": 76.5, "with_defects": 36.1}, "at 400 K": {"pure": 33.4, "with_defects": 20.7}, "at 600 K": {"pure": 20.8, "with_defects": 14.6}, "with boundaries that limit free paths to 20 nm, at 300 K": {"pure": 7.42, "with_defects": 5.6}, "with boundaries that limit free paths to 100 nm, at 300 K": {"pure": 17.3, "with_defects": 10.7}, "with boundaries that limit free paths to 1000 nm, at 300 K": {"pure": 33.3, "with_defects": 17.7}}, "below_which_half_of_the_heat_is_carried_by_relaxation_times_at_300_K": {"frequency_THz": {"pure": 1.8}, "free_path_nm": {"pure": 220}}, "mean_scattering_rates_of_phonons_at_300_K_per_ns": {"0.5 THz": {"by_the_defects": 0.088, "by_their_mass_alone": 0.001, "by_their_bonds_alone": 0.087, "in_the_pure_crystal": 1.9}, "1 THz": {"by_the_defects": 1.9, "by_their_mass_alone": 0.021, "by_their_bonds_alone": 1.8, "in_the_pure_crystal": 4.4}, "1.5 THz": {"by_the_defects": 19, "by_their_mass_alone": 0.18, "by_their_bonds_alone": 16, "in_the_pure_crystal": 7.9}, "2 THz": {"by_the_defects": 120, "by_their_mass_alone": 1.8, "by_their_bonds_alone": 100, "in_the_pure_crystal": 27}, "3 THz": {"by_the_defects": 46, "by_their_mass_alone": 3.1, "by_their_bonds_alone": 43, "in_the_pure_crystal": 50}, "4 THz": {"by_the_defects": 6.2, "by_their_mass_alone": 0.51, "by_their_bonds_alone": 5.0, "in_the_pure_crystal": 70}}}, "lowest_resonance": "none up to 4.8 THz, below which over 90% of the pure crystal's heat is carried", "the_guest's_neighbours": [{"to": "4 As", "distance_Å": 2.59, "stretching_constant_eV_per_Å2": 8.4}], "Ga's_neighbours_in_the_pure_crystal": [{"to": "4 As", "distance_Å": 2.45, "stretching_constant_eV_per_Å2": 6.1}], "principal_stiffnesses_against_moving_that_atom_alone_eV_per_Å2": {"Zr": [13.0, 13.0, 13.0], "Ga in the pure crystal": [10.0, 10.0, 10.0]}}, "PBEsol": {"mean_conductivity_at_300_K_without_free_carriers_W_per_m_K": {"pure": 36.9, "1e17 per cm³": 36.9, "1e18 per cm³": 36.2, "1e19 per cm³": 31.7, "1e20 per cm³": 20.3, "1e21 per cm³": 9.18}, "defects_per_cm3_that_lower_it_by": {"a tenth": 6.2e+18, "half": 1.4e+20}, "with_1e20_defects_per_cm3": {"fall_at_300_K_percent": 45, "added_thermal_resistivity_at_300_K_m_K_per_kW": 22, "conductivity_at_300_K_with_part_of_the_scattering_W_per_m_K": {"the change of mass alone": 35.5, "the change of the bonds alone": 20.6}, "other_conductivities_W_per_m_K": {"at 200 K": {"pure": 61.0, "with_defects": 28.5}, "at 400 K": {"pure": 26.2, "with_defects": 15.9}, "at 600 K": {"pure": 16.1, "with_defects": 11.1}, "with boundaries that limit free paths to 20 nm, at 300 K": {"pure": 6.14, "with_defects": 4.64}, "with boundaries that limit free paths to 100 nm, at 300 K": {"pure": 13.6, "with_defects": 8.4}, "with boundaries that limit free paths to 1000 nm, at 300 K": {"pure": 25.8, "with_defects": 13.4}}, "below_which_half_of_the_heat_is_carried_by_relaxation_times_at_300_K": {"frequency_THz": {"pure": 1.6}, "free_path_nm": {"pure": 250}}, "mean_scattering_rates_of_phonons_at_300_K_per_ns": {"0.5 THz": {"by_the_defects": 0.16, "by_their_mass_alone": 0.0013, "by_their_bonds_alone": 0.16, "in_the_pure_crystal": 1.9}, "1 THz": {"by_the_defects": 4.0, "by_their_mass_alone": 0.03, "by_their_bonds_alone": 3.9, "in_the_pure_crystal": 5.0}, "1.5 THz": {"by_the_defects": 68, "by_their_mass_alone": 0.36, "by_their_bonds_alone": 53, "in_the_pure_crystal": 11}, "2 THz": {"by_the_defects": 97, "by_their_mass_alone": 3.1, "by_their_bonds_alone": 95, "in_the_pure_crystal": 44}, "3 THz": {"by_the_defects": 45, "by_their_mass_alone": 3.0, "by_their_bonds_alone": 43, "in_the_pure_crystal": 70}, "4 THz": {"by_the_defects": 10, "by_their_mass_alone": 0.69, "by_their_bonds_alone": 8.3, "in_the_pure_crystal": 130}}}, "lowest_resonance": "none up to 4.3 THz, below which over 90% of the pure crystal's heat is carried", "the_guest's_neighbours": [{"to": "4 As", "distance_Å": 2.58, "stretching_constant_eV_per_Å2": 8.1}], "Ga's_neighbours_in_the_pure_crystal": [{"to": "4 As", "distance_Å": 2.46, "stretching_constant_eV_per_Å2": 5.9}], "principal_stiffnesses_against_moving_that_atom_alone_eV_per_Å2": {"Zr": [12.5, 12.5, 12.5], "Ga in the pure crystal": [9.3, 9.3, 9.3]}}}, "agreement": "At 300 K, 1e20 of these defects per cm³ lower the mean conductivity by 43% in r²SCAN, 44% in HSE06 and 45% in PBEsol. So the methods roughly agree on the added resistivity, whose largest value is 1.31 times the smallest. Beside that of the Ga that it replaces, the guest's mean stiffness is 35% higher in r²SCAN, 30% higher in HSE06 and 33% higher in PBEsol. In every method the change of the bonds alone scatters more than that of mass. None of them has a resonance in the range that was searched.", "structure": {"host": {"cell_in_Å": {"r²SCAN": {"a": 5.672}, "HSE06": {"a": 5.667}, "PBEsol": {"a": 5.683}}, "sites_in_r²SCAN": [["Ga", "4a", 0.0, 0.0, 0.0], ["As", "4c", 0.25, 0.25, 0.25]], "starting_structure": "a measured one from the Crystallography Open Database"}, "the_guest's_place_in_r²SCAN_as_fractions_of_the_cell": [0.0, 0.0, 0.0], "nearby_atoms_in_r²SCAN_in_Å_from_the_guest_with_x_along_a_and_y_in_the_plane_of_a_and_b": [["Zr", 0.0, 0.0, 0.0], ["As", 1.5, 1.5, 1.5], ["As", -1.5, -1.5, 1.5], ["As", -1.5, 1.5, -1.5], ["As", 1.5, -1.5, -1.5], ["Ga", 2.88, 2.88, -0.02], ["Ga", -2.88, -2.88, -0.02], ["Ga", -2.88, -0.02, -2.88], ["Ga", 0.02, 2.88, -2.88], ["Ga", 2.88, -0.02, 2.88], ["Ga", 0.02, -2.88, 2.88], ["Ga", 2.88, -2.88, 0.02], ["Ga", -0.02, -2.88, -2.88], ["Ga", 2.88, 0.02, -2.88], ["Ga", -2.88, 2.88, 0.02], ["Ga", -2.88, 0.02, 2.88], ["Ga", -0.02, 2.88, 2.88]]}, "notes": {"on all the methods": ["These values are for this defect alone, spread at random, with no clusters or precipitates. The higher concentrations may be far more than the crystal can dissolve.", "A charged defect comes with free carriers or with other defects that balance its charge, and their own scattering is left out, as is any heat that carriers conduct. For a shallow dopant, the free carriers can scatter more than the dopant does.", "The charge's pull on the ions is included only within the supercell. In 16 tests in r²SCAN, carrying it on to 11 Å by Coulomb's law typically raised the added resistivity by about 10% (from −4 to +21%), so it's probably a little low here, unless other charges screen that pull. The rates at the lowest frequencies typically rose by half, and at most nearly threefold, while some others fell. In 56 more tests it moved the lowest resonance by over 10% in about a tenth, and at most by a factor of two.", "Spin–orbit coupling is left out.", "In r²SCAN, the added resistivity at 1e20 per cm³ changes by 1% without the finest mesh of wavevectors, by relaxation times, and by 5.3% if the second neighbours' own force constants come from the strain alone.", "In the small supercell, one k-point leaves a force of up to 0.13 eV/Å in r²SCAN on the structure that was relaxed with several. So the defect feels its periodic images strongly there, and the other methods' differences from r²SCAN are less sure.", "The pure crystal's own force constants and scattering rates were calculated once beforehand, in 113 core-hours, which the runs below leave out.", "VASP prints its BRMIX warning once in a charged cell's first, rough run, since that starts from neutral atoms' density. That one is harmless."], "on r²SCAN": ["Left free, it lost some of the symmetry of r²SCAN's structure in the small supercell, but gained under 1 meV by that. The single k-point lacks that symmetry too and is the likely cause, so it was relaxed again with the symmetry held, and that is the structure used."], "on PBEsol": ["Left free, it lost some of the symmetry of r²SCAN's structure in the small supercell, but gained under 1 meV by that. The single k-point lacks that symmetry too and is the likely cause, so it was relaxed again with the symmetry held, and that is the structure used."]}, "run_times": ["r²SCAN relaxation in VASP, 3 runs (64 to 216 atoms): 404 to 1,367 s each on 32 vCPUs (AMD EPYC, Intel Xeon).", "r²SCAN relaxation in VASP (64 atoms): 90 s on 16 vCPUs (AMD EPYC).", "r²SCAN force constants in VASP (64 atoms): 728 s on 16 vCPUs (Intel Xeon).", "the change in the force constants, and the supercell's stability, 4 runs: 2 s each on 4 vCPUs (AMD EPYC, Intel Xeon).", "r²SCAN force constants in VASP, 2 runs (216 atoms): 1,050 to 1,366 s each on 32 vCPUs (AMD EPYC, Intel Xeon).", "the T-matrix, and the Boltzmann equation in phono3py, 3 runs: 278 to 338 s each on 16 vCPUs (Intel Xeon).", "the scattering's phase shifts, for any resonances, 3 runs: 58 to 95 s each on 16 vCPUs (AMD EPYC).", "HSE06 relaxation in VASP (64 atoms): 301 s on 16 vCPUs (AMD EPYC).", "HSE06 force constants in VASP (64 atoms): 1,254 s on 16 vCPUs (AMD EPYC).", "PBEsol relaxation in VASP, 2 runs (64 atoms): 64 to 90 s each on 16 vCPUs (AMD EPYC).", "PBEsol force constants in VASP (64 atoms): 159 s on 16 vCPUs (Intel Xeon)."]}